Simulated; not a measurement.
{"property": "adsorption energy", "adsorbate": "N2H4", "adsorbate_name": "hydrazine", "adsorbate_formula": "H4N2", "surface": "bare Rh(111)", "series": ["Adsorption of N2H4 on the close-packed faces of bare metals, changing the metal"], "definition": "The energy of the slab with one adsorbate, less those of the relaxed clean slab and the free adsorbate, so that a negative one means binding. It has no zero-point, thermal or spin–orbit term.", "method": "Plane-wave PAW DFT, with a dipole correction and Gaussian smearing of 0.2 eV, extrapolated to none. r²SCAN+rVV10 relaxed the slabs at a cutoff of 570 eV with a shifted 2×2 mesh, and their energies are single points with a Γ-centred 3×3 mesh. rev-vdW-DF2, vdW-DF2 and RPBE each relaxed the lowest structure and its references again, with no search of its own (so a looser form may be lower in it) and with the slab scaled to its own lattice, at 510 eV (570 for vdW-DF2). The free adsorbate is in a box, at Γ with 0.01 eV of smearing. The DFT code's cutoffs are the middle of a smooth edge, and its single points have its search for lower electronic states. The slab's runs have no spin, though r²SCAN+rVV10 would lower the clean one's free energy at this smearing by 0.10 eV by making it magnetic, which is probably an artefact.", "slab": "The slab was cut from the bulk crystal, with 4 atomic layers. The lowest 2 are held at the bulk's places. Its cell has 64 Rh, and one adsorbate on one side, which is 1.01 per nm².", "search": "The learned potential PET-MAD with D3 and another learned potential proposed poses from 208 starts and 48 further moves. DFT took a few steps in 9 trials, and went on to relax 2. The search was for the whole molecule, and didn't look for its reactions, whose products may lie much lower. Starts were put in contact, so a barrier may lie between the gas and a structure here.", "known_errors": "Against 16 measured energies of NH₃ and small organic molecules on Cu, Ag, Au and Pt, r²SCAN+rVV10 failed our check. It missed them by 0.22 eV on average (31% of their mean), always binding too strongly, and changes between like cases by 0.22 eV (42%). The other methods' errors in the energies were 11% in rev-vdW-DF2, 34% in vdW-DF2 and 55% in RPBE (4 cases). Against the RPA on its own structures, on Cu, Ru, Mo and TiN, r²SCAN+rVV10 bound molecules more strongly by 0.42 eV on average (44%, in 38 cases), and atoms and radicals by 0.45 eV (12%, in 17). rev-vdW-DF2 did so by 21% and 13%. In 70 random cases, two searches that were at least as thorough as this one differed by over 0.05 eV in five (by up to 1.2 eV, or about 50%), and in a sixth only one of them found a minimum with the molecule whole. So a lower structure is missed in a few per cent or more. In 25 cases, 1.3 to 2 times the area moved the energy by 0.02 eV on average (1%), and 0.19 at most. On ten metallic faces two more held layers moved CO's and O's energies by 0.06 eV on average (2%), and by 0.13 at most.", "adsorption_energy_eV": {"r²SCAN+rVV10": -1.76, "rev-vdW-DF2": -1.58, "vdW-DF2": -1.03, "RPBE": -0.66}, "agreement": "The 4 functionals agree on the sign. They span 1.10 eV, or 62% of r²SCAN+rVV10's value.", "log10_of_the_desorption_rate_per_s": {"about": "Only an estimate, which takes the binding energy for the barrier. Its prefactor of 1e15 per second is assumed, and could be off by two or three powers of ten. Each 0.1 eV of error in the energy is about another, and r²SCAN+rVV10 mostly binds too strongly, so the true rate is probably higher, and may lie outside the range. A reaction may come first.", "150 °C": {"r²SCAN+rVV10": -6, "range_over_the_functionals": [-6, 7]}, "300 °C": {"r²SCAN+rVV10": 0, "range_over_the_functionals": [0, 9]}}, "in_r²SCAN+rVV10": {"geometry": {"about": "A bond here is a distance within 0.4 Å of the sum of two covalent radii, or 0.3 Å with H.", "binding": "2 of its N are each bonded to 1 Rh of the surface.", "bonds_to_the_surface": {"adsorbate N (which had bonds to 2 H and 1 N) to surface Rh": {"ang": [2.12, 2.12], "bond_index_ICOBI": [0.33, 0.33]}}, "height_of_its_lowest_N_over_the_outermost_Rh_ang": 2.11, "its_most_changed_bonds_free_and_adsorbed_ang": {"N–N": [[1.434, 1.467]], "N–H": [[1.011, 1.019], [1.011, 1.019], [1.015, 1.019], [1.015, 1.018]]}, "largest_move_in_the_slab_but_for_H_ang": {"Rh": 0.09}, "shortest_distance_to_its_periodic_images_ang": 8.02}, "parts_of_the_energy_eV": {"straining_the_slab": 0.1, "straining_the_adsorbate": 0.38, "joining_the_two_in_those_shapes": -2.24}, "rVV10's_term_within_the_whole_eV": -0.33, "bader_charges_e": {"net_on_the_adsorbate's_atoms": 0.26, "at_its_closest_bonds_before_and_after": {"adsorbate N (which had bonds to 2 H and 1 N)": [-0.69, -0.7], "surface Rh": [-0.06, 0.09]}}, "dipole_of_the_free_adsorbate_debye": 1.91, "work_function_clean_and_covered_eV": [5.23, 3.68], "d_band_centre_of_the_clean_site_from_the_fermi_level_eV": {"Rh": -1.91}, "vibrations": {"about": "Harmonic and unscaled. The slab is fixed. Modes against the surface are rough, and those under 100 cm⁻¹ aren't listed.", "free_per_cm": [3555, 3549, 3451, 3439, 1686, 1671, 1332, 1302, 1119, 990, 799, 427], "adsorbed_per_cm": [3494, 3483, 3389, 3379, 1591, 1575, 1378, 1140, 1086, 1066, 867, 508, 497, 429, 331, 182, 113], "change_of_zero_point_energy_on_adsorption_eV": 0.08}, "other_relaxed_structures": [{"binding": "1 of its N is bonded to 1 Rh of the surface.", "closest_bonds": ["adsorbate N (which had bonds to 2 H and 1 N) to surface Rh, 2.10 Å"], "energy_from_the_same_zero_eV": -1.58}], "structure": {"about": "In Å, from the slab's nearest atom, with z along the outward normal.", "cell_ang": [[10.714, 0.0, 0.0], [-5.357, 9.279, 0.0], [0.0, 0.0, 23.0]], "adsorbate": ["N 2.06 0.07 2.04", "N 0.60 -0.09 2.04", "H 2.49 -0.62 2.65", "H 2.27 1.01 2.36", "H 0.16 0.59 2.65", "H 0.38 -1.04 2.36"], "nearest_atoms_of_the_slab": ["Rh 0.00 0.00 0.00", "Rh 2.67 0.00 0.00", "Rh 1.34 -2.37 -0.11", "Rh 1.33 2.37 -0.11", "Rh -1.35 -2.33 -0.09", "Rh 4.02 2.33 -0.09", "Rh 4.02 -2.34 -0.08", "Rh -1.35 2.33 -0.08", "Rh -2.69 0.00 -0.08", "Rh 5.36 0.00 -0.08"]}}, "as_the_other_functionals_relaxed_it": {"rev-vdW-DF2": {"lattice_longer_by_percent": 0.6, "bond_from_its_N_to_Rh_ang": 2.13}, "vdW-DF2": {"lattice_longer_by_percent": 4.3, "bond_from_its_N_to_Rh_ang": 2.25}, "RPBE": {"lattice_longer_by_percent": 1.7, "bond_from_its_N_to_Rh_ang": 2.19}}, "orbital_levels_from_the_vacuum_eV": {"about": "An empty level within 1.2 eV of the vacuum is left out.", "r²SCAN+rVV10": {"free_adsorbate": {"highest_filled": -6.03}}}, "runs_below": "They are those on the slab with its adsorbate, and any that ran out of memory. The references' had like inputs, and are left out with their warnings. The first steps were stopped after six on purpose, which the DFT code can call a failure.", "run_times": ["relaxations with a learned potential, and not DFT (70 atoms): 20 s on one shared H100.", "search for poses with the learned potential PET-MAD-S 1.6.0 and D3 (70 atoms): 839 s on 16 vCPUs (AMD EPYC).", "r²SCAN+rVV10 first steps from several poses in the DFT code, 3 runs (70 atoms): 147 to 712 s each on 8 vCPUs (AMD EPYC).", "r²SCAN+rVV10 relaxation (70 atoms): 74 s on 8 vCPUs (AMD EPYC).", "r²SCAN+rVV10 forces at displaced structures, for vibrations, in the DFT code (70 atoms): 1,965 s on 8 vCPUs (AMD EPYC).", "r²SCAN+rVV10 single point, 2 runs (70 atoms): 443 to 769 s each on 8 vCPUs (AMD EPYC).", "rev-vdW-DF2 relaxation (70 atoms): 95 s on 8 vCPUs (AMD EPYC).", "rev-vdW-DF2 single point (70 atoms): 107 s on 8 vCPUs (AMD EPYC).", "vdW-DF2 relaxation (70 atoms): 132 s on 8 vCPUs (AMD EPYC).", "vdW-DF2 single point (70 atoms): 109 s on 8 vCPUs (AMD EPYC).", "RPBE relaxation (70 atoms): 123 s on 8 vCPUs (AMD EPYC).", "RPBE single point (70 atoms): 64 s on 8 vCPUs (AMD EPYC)."]}